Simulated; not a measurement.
{"formula": "SrPdSi", "space_group": "P2_1/c", "property": "electric field gradients and quadrupole couplings", "method": {"name": "r²SCAN", "program": "our DFT code", "known_error": "In our tests on 74 crystals, 83 quadrupole couplings of various elements lay typically 10% from the measured ones, and within 25% four times in five, though small ones can be far off."}, "notes": ["The gradients are for atoms at rest. Vzz is the tensor's principal value of largest size. A coupling is the size of eQVzz/h, for the isotope's tabulated quadrupole moment Q (Stone, IAEA, INDC(NDS)-0833, 2021).", "The gradient at Pd is what is left of large parts that cancel. In our repeats of gradients over 0.3 × 10²¹ V/m² that passed our other checks, our DFT code's and VASP's sizes differed by over a quarter at 3 of 36 sites of Pd and 12 of 55 of Pt."], "caution": "Some of these results are doubtful; see the notes after them.", "structure": {"cell": {"a": 6.338, "b": 6.335, "c": 7.809, "beta": 118.25}, "sites": [["Sr", "4e", 0.1938, 0.1384, 0.3812], ["Pd", "4e", 0.3898, 0.6036, 0.3162], ["Si", "4e", 0.2773, 0.6409, 0.5683]], "relaxed_in": "r²SCAN", "starting_structure": "a calculated one from the Alexandria database"}, "values": {"sites": {"Sr": {"Vzz_1e21_V_per_m2": 2.2, "asymmetry": 0.94, "isotope": "87Sr", "quadrupole_coupling_size_MHz": 16.2, "highest_NQR_line_MHz": 2.49}, "Pd": {"Vzz_1e21_V_per_m2": 11.0, "asymmetry": 0.41, "Vzz_axis": "at 80° to its shortest bond (to Si)", "isotope": "105Pd", "quadrupole_coupling_size_MHz": 176, "highest_NQR_line_MHz": 51.2}, "Si": {"Vzz_1e21_V_per_m2": -3.29, "asymmetry": 0.93}}}, "ground_state": {"method": "r²SCAN", "program": "our DFT code", "energy_above_hull_meV_per_atom": 32, "magnetic_order": "none"}, "notes_on_the_results": {"notes": ["By Löwdin's projections, Pd's d orbitals hold 9.28 electrons, and dxy + dx²−y² − (dxz + dyz)/2 − dz² is −0.21, with z along the axis of Vzz. These counts move charge from anions to cations, so they compare only between sites with like neighbours, and to about 0.03 electron. A positive imbalance makes Vzz more positive, but uneven p orbitals, which aren't counted, often outweigh it.", "At Sr and Si, a coarser mesh of k-points may change the gradient by up to a quarter, or by 0.04 × 10²¹ V/m² where it is small.", "Where the asymmetry is near 1, Vzz's sign and axis say little.", "The remaining notes are on the crystal's structure and ground state.", "The crystal lies 32 meV per atom above another structure of this formula, one from the Materials Project in space group P2_13."]}, "run_times": {"this_property": ["Our DFT code, r²SCAN single point with electric field gradients, 2 runs (12 atoms): 7 s (336 k-points) and 19 s (672 k-points) on 16 vCPUs (AMD EPYC).", "Our DFT code, r²SCAN single point (12 atoms, 336 k-points): 16 s on 16 vCPUs (AMD EPYC).", "Together these used 11 vCPU-minutes."]}}